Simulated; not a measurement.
{"property": "core-level binding energies and their shifts (XPS)", "surface": "β-Si₃N₄(0001) with 6.0 NH₂ and 6.0 NH per nm²", "species": "Hf(NMe2)4 (tetrakis(dimethylamido)hafnium), adsorbed whole. No atom of it is within bonding distance of the surface. It accepts 3 hydrogen bonds.", "structure_from": "r²SCAN+rVV10 in our DFT code relaxed it, after a search with a learned potential. It's the lowest structure found in which the adsorbate stays whole, and its reactions, which may lead lower, weren't searched for. In that functional it lies at -0.92 eV from the clean slab and the free adsorbate.", "series": ["Core levels after adsorption of compounds of Hf on β-Si₃N₄(0001) with 6.0 NH₂ and 6.0 NH per nm², changing the ligands", "Core levels after adsorption of the compounds M(NMe2)4 on β-Si₃N₄(0001) with 6.0 NH₂ and 6.0 NH per nm², changing the central atom M", "Core levels after adsorption of Hf(NMe2)4 on NHx-ended nitrides, changing the nitride", "Core levels after adsorption of Hf(NMe2)4 on NHx-ended silicon nitride, changing its form and face", "Core levels after adsorption of Hf(NMe2)4 on the metals, nitrides and oxides that meet in selective deposition, changing the surface", "Core levels after adsorption of Hf(NMe2)4 on β-Si₃N₄(0001), changing how the surface is ended"], "slab": "The slab was cut from the bulk crystal, with five atomic planes. Its lowest layers are held at the bulk's places, and their cut bonds are capped with H. Its top was annealed with the learned potential PET-MAD-S 1.6, and r²SCAN+rVV10 then chose among several forms. Here its cell has 45 Si, 73 N, 69 H, Hf and 8 C in all, on 1.50 nm², which makes 0.67 of the added species per nm². The crystal's own narrow channels run straight through the slab, to its held back.", "definition": "A binding energy is the energy that takes one electron out of that atom's core shell, with the other electrons relaxed and the nuclei held, as in the main line of an X-ray photoelectron spectrum (XPS). It counts from the clean face's vacuum level, with the substrate's own lines held where they are on the clean face, as spectra are aligned in practice. A measured spectrum counts from the sample's Fermi level, and so lies several eV lower, so it's the distances between the lines here, the substrate's included, that compare with one. A shift is this line less the other, so that a positive one is a higher binding energy. Its initial-state part is the change in the depth of the shell's Kohn–Sham level without a hole, and its final-state part is the rest, which is negative where the hole is better screened. Satellites, multiplets and vibrations are left out.", "method": "Plane-wave PAW DFT in VASP 6.6.1, in r²SCAN, HSE06 and PBEsol, all on that one structure, with a cutoff of 450 eV, real-space projectors, Gaussian smearing of 0.05 eV, the Γ point, and the Coulomb kernel cut off across the vacuum. The PAW files are Si_GW, N_GW, H, Hf_sv_GW and C. Each energy is the difference of two self-consistent total energies, with and without the hole (ΔSCF). The hole is spherical and has no spin, and the rest of the core is frozen. The runs have no spin. The electron leaves the slab. Our own classical correction turns the thin slab, with a hole in every cell, into a thick solid with one hole. It treats the hole as a charge in a layered dielectric (after Komsa and Pasquarello, Phys. Rev. Lett. 110, 095505, 2013), whose permittivity is the slab's own answer to a field in r²SCAN. With a hole the bands' fillings are held, with few or no empty bands, so VASP's warnings of too few bands and of their order are expected. The energy is minimised until a step gains under 3 meV, or for at most 16 steps (twice, if those still gain over 30), in PBEsol from the ground state's orbitals, and then in each other functional from the last one's. That aims at the state which grows out of the ground state, though where the hole pulls an empty level down, electrons can drift into it. Charges are Bader's, from critic2, and count the hole's own. They're only a rough guide to a shift, since a hole makes its atom's basin swell, and the border between two atoms of one element moves easily. So a species' gain of Bader electrons overstates what the hole draws from the slab, most of all where its atom is bonded to the surface. A bond here is a distance within about 0.4 Å of the sum of two covalent radii.", "scale": "The calculation gives only differences, so each functional is made to match one measured line of each element, which no shift depends on: Hf 4f7/2 at 14.2 eV from the Fermi level in hafnium (as given by the X-Ray Data Booklet), with HSE06 made to match r²SCAN on HfCl4 gas instead; N 1s at 405.52 eV in NH3 gas (as given by Jana and Herbert, 2023); C 1s at 290.84 eV in CH4 gas (as given by Wang and Chong, 2025); Si 2p3/2 at 107.1 eV in SiH4 gas (our estimate from the 107.3 eV that Ozaki et al., 2016 give for Si 2p, which we take for the doublet's centre). ", "known_errors": "Our lab check was on OH, water and small molecules on oxides, half of them on TiO₂. r²SCAN missed 14 measured shifts between two lines of one element in one sample by 0.30 eV on average, or 11% of their mean size (HSE06 by 0.31 eV and PBEsol by 0.29 eV), and by 1.1 at most, and had the right sign in 14 of the 14 of 0.2 eV or more. It missed 4 distances between lines of unlike elements by 0.34 eV on average, or 0.16% (HSE06 by 0.26 eV and PBEsol by 0.53 eV), and by 0.5 at most. That met our own marks. It had no case like this one, with such a species on this sort of substrate, so these values' errors may be larger. A transition metal's own line in a compound is less sure: r²SCAN missed 6 measured shifts of Ti, Cr, Fe and Co between gases by 0.45 eV on average, or 18% (HSE06 by 0.30 eV). The scale of Hf is set in a metallic crystal, and carries over to other materials less well. On such scales r²SCAN's binding energies of gases were off from measurements by -0.1 to +0.1 eV for Sn, -1.2 to -0.3 eV for Ti, -1.1 to -0.3 eV for Cr, +0.3 to +0.4 eV for Fe and +0.2 to +0.9 eV for Co (at most 0.3%), and no other element was tested. A distance between such a line and another element's has that error too, and shifts between like compounds should be surer. On the molecules by which we chose the PAW files, r²SCAN's shifts differed on average from those of all-electron PySCF, whose whole core relaxes, by 0.04 eV for Hf (2%; 3 molecules; 0.25 eV in the final-state part alone), 0.04 eV for N (1%; 8 molecules; 0.02 eV in the final-state part alone), 0.05 eV for C (1%; 10 molecules; 0.03 eV in the final-state part alone) and 0.18 eV for Si (7%; 6 molecules; 0.11 eV in the final-state part alone). In tests on a few insulators and semiconductors, a line moved by 0.03 eV on average and 0.16 at most with the holes twice as far apart, at the same coverage (21 holes, in PBEsol); by 0.03 eV on average and 0.10 at most with a thicker slab (9 holes, in PBEsol); by 0.01 eV on average and 0.08 at most with a finer k-mesh (15 holes, in PBEsol); by 0.03 eV on average and 0.13 at most with a cutoff of 600 eV and exact projectors (9 holes, in r²SCAN). Between our thin slabs of one compound, the distance of the substrate's own lines from each other varies by up to about 0.4 eV (0.7 in SrTiO₃). No shift of a surface species from a free molecule was checked against measurements, and such a one also has the error of the face's vacuum level. The lines are for this coverage, and include the field of the species in the other cells. In three PBEsol tests outside metals, a quarter of the coverage moved a line by 0.14 to 0.37 eV, or 14 to 27% of the species' change to the vacuum level. A line also depends on its structure: bonds 0.02 Å shorter moved one molecule's Hf 4f by 0.22 eV.", "substrate": {"about": "Its own lines are of a hole on one atom near the clean slab's middle, which is only 4 Å under its outermost atoms, moved by their initial-state shifts to the mean of that element's atoms there.", "binding_energy_eV": {"Si 2p3/2": {"r²SCAN": 104.67, "HSE06": 104.68, "PBEsol": 104.55}, "N 1s": {"r²SCAN": 400.42, "HSE06": 400.44, "PBEsol": 400.55}}, "standard_deviation_of_those_atoms'_levels_in_r²SCAN_eV": {"Si": 0.05, "N": 0.1}, "electronic_permittivity_in_the_slab's_middle_in_r²SCAN": 4.1, "change_of_the_vacuum_level_from_the_clean_face's_in_r²SCAN_eV": -0.05}, "lines": [{"line": "Hf 4f7/2", "atom": "Hf1", "which_is": "Hf in Hf(NMe2)4 (which has no bond to the surface), bonded to 4 N", "atoms_like_it_with_itself": 1, "bond_lengths_ang": {"N": [2.03, 2.03, 2.04, 2.05]}, "height_over_the_clean_face's_outermost_heavy_atom_ang": 3.6, "binding_energy_eV": {"r²SCAN": 19.61, "HSE06": 19.6, "PBEsol": 19.3}, "shifts": [{"from": "free Hf(NMe2)4's Hf bonded to 4 N", "eV": {"r²SCAN": -0.59, "HSE06": -0.59, "PBEsol": -0.62}, "initial-state_part_in_r²SCAN_eV": 0.14, "final-state_part_in_r²SCAN_eV": -0.73}], "in_r²SCAN": {"bader_charge_without_and_with_the_hole_e": [2.31, 2.3], "species'_gain_of_bader_electrons_with_the_hole": 0.06, "correction_for_the_hole's_images_already_included_eV": 2.67}}, {"line": "N 1s", "atom": "N2", "which_is": "N in Hf(NMe2)4 (which has no bond to the surface), bonded to 2 C and Hf", "atoms_like_it_with_itself": 4, "bond_lengths_ang": {"C": [1.45, 1.45], "Hf": [2.04]}, "hydrogen_bonds": ["accepted from N, 2.34 Å from the H"], "height_over_the_clean_face's_outermost_heavy_atom_ang": 3.0, "binding_energy_eV": {"r²SCAN": 402.26, "HSE06": 402.31, "PBEsol": 402.41}, "shifts": [{"from": "the substrate's own line", "eV": {"r²SCAN": 1.84, "HSE06": 1.87, "PBEsol": 1.86}, "initial-state_part_in_r²SCAN_eV": 1.48, "final-state_part_in_r²SCAN_eV": 0.36}, {"from": "free Hf(NMe2)4's N bonded to 2 C and Hf", "eV": {"r²SCAN": -0.7, "HSE06": -0.69, "PBEsol": -0.72}, "initial-state_part_in_r²SCAN_eV": 0.14, "final-state_part_in_r²SCAN_eV": -0.84}], "in_r²SCAN": {"bader_charge_without_and_with_the_hole_e": [-1.3, -1.2], "species'_gain_of_bader_electrons_with_the_hole": 0.07, "range_of_the_like_atoms'_initial-state_shifts_from_this_one_eV": [-0.23, 0.17], "correction_for_the_hole's_images_already_included_eV": 2.62}}, {"line": "C 1s", "atom": "C3", "which_is": "C in Hf(NMe2)4 (which has no bond to the surface), bonded to 3 H and N", "atoms_like_it_with_itself": 8, "bond_lengths_ang": {"H": [1.09, 1.1, 1.1], "N": [1.45]}, "height_over_the_clean_face's_outermost_heavy_atom_ang": 6.6, "binding_energy_eV": {"r²SCAN": 290.29, "HSE06": 290.32, "PBEsol": 290.24}, "shifts": [{"from": "free Hf(NMe2)4's C bonded to 3 H and N (the mean of 8 such atoms, at 290.92 eV in r²SCAN, which lie from 290.85 to 290.98)", "eV": {"r²SCAN": -0.62, "HSE06": -0.62, "PBEsol": -0.65}, "initial-state_part_in_r²SCAN_eV": -0.05, "final-state_part_in_r²SCAN_eV": -0.57}], "in_r²SCAN": {"bader_charge_without_and_with_the_hole_e": [0.44, -0.71], "species'_gain_of_bader_electrons_with_the_hole": 0.05, "range_of_the_like_atoms'_initial-state_shifts_from_this_one_eV": [-0.11, 0.37], "correction_for_the_hole's_images_already_included_eV": 2.93}}], "agreement_of_the_functionals": {"shifts_whose_sign_they_agree_on": 4, "shifts_whose_sign_they_disagree_on": 0, "their_mean_span": "0.03 eV, or 3% of the shifts' mean size"}, "clean_face's_top_atoms'_binding_energies_in_r²SCAN_eV": ["N bonded to 2 H and Si, 0.0 Å deep: 402.16", "N bonded to H and 2 Si, 1.5 Å deep: 400.95", "N bonded to 3 Si, 1.2 Å deep: 400.59", "N bonded to 3 Si, 2.9 Å deep: 400.64"], "structure": {"about": "In Å, with z along the outward normal. The atoms with lines are numbered, and the rest of the species and the slab's nearest atoms follow.", "cell_ang": [[13.158, 0.0, 0.0], [-6.579, 11.395, 0.0], [0.0, 0.0, 26.0]], "atoms": ["Hf1 0.00 0.00 0.00", "N2 -1.94 0.08 -0.63", "C3 0.14 -0.94 2.99", "C -2.79 -0.92 -1.24", "C -2.72 1.18 -0.11", "H -3.48 -1.37 -0.51", "H -3.39 -0.49 -2.05", "H -2.18 -1.72 -1.68", "H -3.25 1.72 -0.91", "H -2.08 1.92 0.40", "H -3.47 0.85 0.62", "C 2.18 -2.01 -1.18", "N 0.89 -1.73 -0.58", "C 0.20 -2.94 -0.18", "H 2.09 -2.68 -2.04", "H 2.64 -1.08 -1.52", "H 2.86 -2.49 -0.46", "H -0.77 -2.71 0.29", "H 0.78 -3.52 0.55", "H -0.01 -3.60 -1.04", "C 0.51 2.90 -1.23", "N 0.97 1.66 -0.65", "C 2.34 1.75 -0.19", "H -0.50 2.79 -1.62", "H 1.16 3.22 -2.06", "H 0.51 3.72 -0.49", "H 2.65 0.82 0.30", "H 3.04 1.93 -1.02", "H 2.47 2.56 0.54", "C -0.05 1.42 2.72", "N 0.06 0.15 2.04", "H -0.07 2.25 2.00", "H -0.95 1.49 3.34", "H 0.81 1.60 3.39", "H 0.24 -1.90 2.47", "H 1.02 -0.84 3.65", "H -0.74 -1.00 3.64", "H 1.63 0.97 -2.75", "H -1.68 1.01 -2.75", "H -3.49 -2.43 -3.51", "H -0.06 -1.87 -2.76", "H -0.46 4.25 -3.51", "H 3.82 -1.71 -3.51", "H 0.71 2.71 -4.43", "H -2.73 -0.65 -4.43", "H 1.90 -1.95 -4.43", "H -0.44 -3.34 -3.48", "H 3.10 1.37 -3.48", "H -2.76 2.08 -3.48", "N -0.13 -2.39 -3.62", "N -2.09 1.34 -3.62", "N 2.12 1.16 -3.62", "N -0.14 5.21 -3.62", "N -4.47 -2.64 -3.62", "N 4.49 -2.46 -3.62", "H -0.24 5.73 -2.76", "H -4.88 -2.98 -2.76", "H 4.99 -2.64 -2.76", "N -0.06 2.76 -5.10", "N -2.39 -1.34 -5.10", "N 2.33 -1.31 -5.10"]}, "run_times": ["the ground state of a slab in VASP, in PBEsol and then r²SCAN and then HSE06, with its answer to a field (196 atoms): 3,045 s on 16 vCPUs (AMD EPYC).", "a core hole of a slab in VASP, in PBEsol and then r²SCAN and then HSE06, 3 runs (196 atoms): 1,098 to 2,280 s each on 16 vCPUs (AMD EPYC, Intel Xeon)."]}